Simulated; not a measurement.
{"material": "amorphous Ni₆₃B₃₇", "nominal_atomic_percent": {"B": 37.0, "Ni": 63.0}, "how_its_cells_were_made": "The learned potential PET-MAD-S 1.6 cooled 6 melts of about 100 atoms (starting temperature 2200 to 2500 K) at 61 to 68 K/ps, with its pressure corrected to DFT's, to 45% of their starting temperature, and then to 300 K in a few ps. VASP, in r²SCAN at one k-point, without spin, then relaxed each glass's atoms and volume at 0 K. So fast a quench leaves more disorder than a real glass has, and the composition may really crystallise or unmix.", "cell": "Number 1 of 6. One cell's values scatter about the glass's.", "atoms_in_the_cell": {"B": 36, "Ni": 62}, "structure": {"method": "A learned potential's quench, relaxed in r²SCAN by VASP.", "cubic_cell_side_angstrom": 9.536, "positions_angstrom": {"B": [[2.96, 1.01, 5.35], [0.21, 8.1, 3.03], [1.02, 4.99, 2.97], [5.48, 7.81, 6.19], [6.0, 5.14, 7.6], [5.57, 6.91, 0.25], [5.89, 1.72, 8.37], [3.36, 3.51, 9.5], [7.76, 3.9, 4.49], [4.24, 5.2, 3.02], [0.33, 0.22, 7.99], [8.98, 3.45, 8.23], [3.44, 9.23, 9.05], [4.18, 3.95, 5.62], [6.44, 2.3, 6.81], [4.32, 8.4, 3.32], [4.48, 5.73, 1.33], [0.52, 4.6, 1.27], [8.82, 0.06, 6.53], [4.82, 1.63, 1.92], [6.91, 3.44, 1.87], [0.04, 1.65, 5.55], [0.32, 6.44, 7.79], [7.25, 0.45, 3.76], [7.45, 6.19, 2.5], [0.45, 0.29, 2.64], [2.78, 7.14, 4.65], [7.24, 9.51, 0.61], [3.04, 6.32, 8.07], [9.53, 1.81, 9.31], [6.39, 6.25, 6.01], [0.08, 7.31, 0.06], [2.03, 3.56, 3.4], [0.13, 5.91, 5.92], [2.67, 2.65, 8.07], [2.05, 0.67, 2.17]], "Ni": [[0.86, 4.57, 7.2], [2.57, 2.92, 5.95], [7.94, 1.26, 8.12], [6.67, 5.26, 0.86], [4.87, 1.91, 5.53], [3.63, 8.67, 5.51], [0.5, 4.14, 4.72], [9.18, 9.37, 0.29], [4.0, 7.97, 7.64], [2.8, 5.15, 4.62], [6.34, 7.12, 7.94], [3.9, 0.84, 3.6], [1.33, 9.53, 6.16], [1.62, 8.22, 8.41], [8.64, 2.27, 3.92], [5.7, 0.17, 7.06], [8.47, 3.24, 0.64], [8.04, 5.56, 7.04], [3.11, 6.87, 2.67], [8.52, 4.43, 2.69], [4.87, 6.7, 4.53], [1.93, 6.8, 6.45], [7.51, 8.01, 5.8], [3.26, 0.86, 7.34], [8.15, 0.87, 2.13], [4.34, 5.7, 6.61], [9.41, 6.5, 1.93], [8.38, 3.12, 6.29], [7.98, 5.88, 4.64], [8.86, 5.41, 9.27], [1.63, 5.94, 9.35], [6.18, 4.16, 5.76], [3.57, 7.28, 0.32], [2.61, 4.66, 1.67], [5.76, 9.06, 4.58], [3.63, 9.34, 1.5], [0.79, 2.09, 7.39], [1.86, 0.96, 9.41], [1.4, 8.32, 1.42], [4.55, 3.26, 7.56], [6.47, 1.83, 0.69], [5.59, 7.08, 2.27], [4.04, 3.34, 3.75], [5.92, 9.52, 2.24], [2.94, 2.35, 1.84], [7.4, 1.04, 5.63], [1.32, 3.45, 9.39], [5.52, 8.93, 9.4], [2.02, 8.79, 3.73], [4.46, 5.21, 8.96], [1.53, 1.71, 4.05], [9.16, 9.43, 4.44], [7.54, 7.54, 0.65], [7.75, 7.98, 3.22], [4.9, 3.69, 1.39], [6.22, 2.2, 3.32], [6.18, 4.76, 3.32], [8.68, 8.03, 7.89], [0.61, 2.07, 1.79], [0.84, 6.64, 4.21], [4.24, 1.64, 9.41], [6.92, 3.6, 8.36]]}}, "density": {"method": "The volume that VASP's r²SCAN gave after the learned potential's quench.", "known_error": "Against 31 measured amorphous metals it was 3% high on average, and its root-mean-square error in a change was 9%.", "g_per_cm3": 7.71}, "resistivity": {"method": "Calculated by the Kubo–Greenwood formula, in r²SCAN without spin, by our plane-wave PAW DFT code, at 500 eV on a shifted 3×3×3 mesh. The formula's delta function is broadened to a half-width of 0.1 eV at 1/e of its height. The conductivity is averaged over the axes. The structure is VASP's relaxed one, with no thermal motion, so the temperature enters only by the Fermi function. Spin–orbit coupling, localisation beyond the cell, and a real sample's impurities, voids and surfaces are left out.", "known_error": "It narrowly missed our bar on 93 measured amorphous metals with under 40% of Mn, Fe and Co. It was about 10% low on average, and the root-mean-square error of the logarithm was 26% (32% among films), against 53% for one constant. By a split made afterwards, the 71 that are based on transition metals give 21% against 28%, with 83% of clearly different pairs in the right order, where our bar is 85%. All ten that measure over 300 µΩ cm came out at 0.4 to 0.7 of that. Only one of the 93 held nitrogen, and none was a boride or phosphide of an early transition metal.", "cautions": ["Some of these results are doubtful; see the notes after them."], "at_300_k_microohm_cm": 131.0, "at_other_broadenings_microohm_cm": {"0.05 eV": 140.0, "0.2 eV": 140.0, "0.4 eV": 149.0}, "notes_on_the_results": {"cautions": ["In this cell, the program found no broadening at which the conductivity is level at 300 K.", "Among the checked alloys that were calculated at 100 to 200 µΩ cm, one constant did as well as this method (22%), so a small difference from another such alloy may not be real."]}}, "density_of_states": {"method": "Our sums over the same levels, in r²SCAN without spin, by our plane-wave PAW DFT code, each broadened by exp(−x²/s²) with s = 0.15 eV, and counting both spins.", "known_error": "It wasn't checked against measurements. A measured Sommerfeld coefficient is larger than the bare one, by the electrons' coupling to vibrations and spins.", "at_the_fermi_level_per_ev_and_atom": 0.43}, "run_times": ["r²SCAN ground state and Kubo–Greenwood sums in our DFT code (98 atoms): 105 s on 16 vCPUs (AMD EPYC)."]}